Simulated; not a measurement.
{"formula": "Mg(VO)2(PO4)2", "space_group": "C2", "property": "band gap", "method": {"name": "HSE06, without phonons or spin–orbit coupling", "program": "dft", "known_error": "In our tests on seven magnetic oxides of Ti or V, HSE06's gap was 0.9 to 2.2 eV wider than the measured one."}, "notes": ["The least direct gap is taken within one spin.", "HSE06's band edges were sought on its k-mesh, at points where the ground state's bands lie at or near their edges, and where its own levels pointed to a narrower gap. So a place that symmetry doesn't fix is usually taken from those bands, and is only rough.", "Excitations within a partly filled d shell can absorb light far below this gap.", "Coordinates of k are in the reciprocal axes of the conventional cell.", "The remaining notes are on the crystal's structure and ground state.", "r²SCAN+U can choose the wrong magnetic order, or give one to a crystal that really has none.", "A U can give moments to a compound with one d electron that really has none, as it does the metal SrVO₃, and VO₂, whose ions really pair."], "caution": "The crystal's structure or ground state is in some doubt; see the notes after the results.", "values": {"band_gap_eV": 3.63, "gap_type": "indirect", "valence_top_at": "zone-boundary point k = (1, 0, 0)", "conduction_bottom_at": "zone-boundary point k = (0.5, 0.5, −0.5)", "least_direct_gap_eV": 3.76, "least_direct_gap_at": "near k = (0.7, 0, 0.34)", "sizes_of_the_largest_moments_within_atomic_spheres_μB": {"V": 0.7}}, "structure": {"cell": {"a": 9.454, "b": 6.238, "c": 6.298, "beta": 94.77}, "sites": [["Mg", "2a", 0, 0, 0], ["V", "4c", 0.2053, 0.7118, 0.7548], ["P", "4c", 0.2445, 0.224, 0.7465], ["O", "4c", 0.1266, 0.1958, 0.1913], ["O", "4c", 0.1438, 0.7368, 0.0571], ["O", "4c", 0.1455, 0.4172, 0.7476], ["O", "4c", 0.15, 0.0219, 0.7655], ["O", "4c", 0.1704, 0.7151, 0.4477]], "relaxed_in": "r²SCAN+U (U = 1 eV on V)", "starting_structure": "a calculated one from the Materials Project"}, "ground_state": {"method": "r²SCAN+U", "program": "dft", "energy_above_hull_meV_per_atom": 60, "band_gap_eV": 1.95, "magnetic_order": "ferromagnetic", "kind_of_order_is_decided_in_this_method": false}, "notes_on_the_results": {"notes": ["Both edges belong to the majority spin.", "The remaining notes are on the crystal's structure and ground state.", "The crystal lies 60 meV per atom above another structure of this formula, one built by analogy with a form of NiV₂P₂O₁₀, in space group P2_1/c.", "The magnetic order is undecided, since the lowest states are too close to rank with confidence.", "The gap depends on the order: in r²SCAN+U and on the same k-points, another state, with opposed spins and no net moment, has a gap that is 0.07 eV wider."]}, "run_times": {"this_property": ["HSE06 single point with band energies (15 atoms, 48 k-points, bands at 6 k-points, spin-polarised): 42 s on 16 vCPUs (AMD EPYC)."]}}